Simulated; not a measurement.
{"formula": "YIrAsO", "space_group": "P4/nmm", "property": "band gap", "method": {"name": "HSE06, without phonons or spin–orbit coupling, but for the values that name the coupling", "program": "dft", "known_error": "In our tests HSE06 closed several narrow gaps, of up to 0.3 eV, and an optical one of 0.75 eV. A zero can also be false where the real crystal has a lower symmetry."}, "notes": ["The calculation keeps the crystal's symmetry, so it could miss a gap that needs orbitals or charges to order, or atoms to pair."], "structure": {"origin_choice": 2, "cell": {"a": 4.008, "c": 8.14}, "sites": [["Y", "2c", 0.25, 0.25, 0.3706], ["Ir", "2a", 0.75, 0.25, 0], ["As", "2c", 0.25, 0.25, 0.8263], ["O", "2b", 0.75, 0.25, 0.5]], "relaxed_in": "r²SCAN", "starting_structure": "a calculated one from the Open Quantum Materials Database"}, "values": {"band_gap_eV": 0.0, "band_gap_with_spin_orbit_eV": 0.0}, "ground_state": {"method": "r²SCAN", "program": "dft", "energy_above_hull_meV_per_atom": 46, "band_gap_eV": 0.0, "band_gap_with_spin_orbit_eV": 0.0, "magnetic_order": "none"}, "notes_on_the_results": {"notes": ["When HSE06 is made self-consistent with spin–orbit coupling, there is still no gap."]}, "run_times": {"this_property": ["HSE06 single point with band energies (8 atoms, 128 k-points, bands at 4 k-points): 22 s on 16 vCPUs (AMD EPYC).", "HSE06 single point (8 atoms, 128 k-points): 13 s on 16 vCPUs (AMD EPYC).", "r²SCAN+SOC single point with band energies (8 atoms, 192 k-points, with a search for the band edges over many further k-points): 8 s on 16 vCPUs (AMD EPYC).", "HSE06+SOC single point (8 atoms, 128 k-points): 91 s on 16 vCPUs (AMD EPYC).", "Together these used 36 vCPU-minutes."]}}